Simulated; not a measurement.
{"formula": "TmCrTeO6", "space_group": "P-31c", "property": "magnetic ordering temperature, exchange couplings and magnons", "method": {"name": "r²SCAN+U (U = 1 eV on Cr) fit to collinear orders' energies, with a classical Monte Carlo", "program": "Our DFT code and UppASD 6.0.2", "known_error": "On oxides and fluorides with a U it was mostly too low, and came within a quarter of the measured ordering temperature for 7 of 9 in our first test but only 1 of 11 in a second, where it gave 0.1 to 2 times the measured one, and it was far too high for a ferromagnetic iodide."}, "notes": ["These values belong to the calculated collinear order, which may well not be the real one, and another order would have others.", "The couplings are from the energies of collinear orders, with the relaxed crystal held. 10 runs were made, in cells of up to 36 atoms. The k-meshes have 24 to 48 points.", "The model leaves out anisotropy, which can hold a collinear order against a small gain.", "The Curie–Weiss temperature is much rougher than an ordering temperature, and can have the wrong sign where couplings compete.", "A coupling's neighbours are the number of such pairs that an atom of its first site has, on average.", "With the same couplings, quantum spins S would have mean-field and Curie–Weiss temperatures (S + 1)/S times as large as these classical ones.", "With a U the couplings and magnons may still be too strong. Classical spins order too low, which can hide that in the temperature.", "The values leave out spin–orbit coupling.", "The remaining notes are on the crystal's structure and ground state.", "Tm is calculated as trivalent, with its 4f electrons held in the core, so their moment and levels are left out. Its PAW file is pslibrary's, regenerated with an added f projector that was set by agreement with VASP.", "Tm's empty 4f level may really lie below the conduction band, and narrow the gap.", "In our tests on oxides, the gap in r²SCAN with a U missed measured ones by 0.5 eV on average, and was about as often too wide as too narrow.", "The ground state's values with spin–orbit coupling are our DFT code's without it, plus the changes that VASP finds in r²SCAN+U, since our DFT code can't add it with our PAW files that hold 4f electrons in the core.", "r²SCAN+U can choose the wrong magnetic order, or give one to a crystal that really has none."], "caution": "Some of these results are doubtful; see the notes after them.", "values": {"neel_temperature_without_4f_moments_K": null, "mean_field_temperature_without_4f_moments_K": null, "curie_weiss_temperature_without_4f_moments_K": -32, "model_keeps_the_order": false, "magnon_bandwidth_meV": null, "mean_spins_with_what_they_induce_μB": {"Cr": 3.0}, "chief_couplings": [{"pair": "Cr–Cr", "distance_Å": 5.1, "neighbours": 6, "spins": "67% opposed", "J_meV": -1.44}, {"pair": "Cr–Cr", "distance_Å": 5.6, "neighbours": 6, "spins": "33% opposed", "J_meV": 0.05}, {"pair": "Cr–Cr", "distance_Å": 7.58, "neighbours": 6, "spins": "opposed", "J_meV": -0.01}]}, "structure": {"cell": {"a": 5.102, "c": 9.535}, "sites": [["Tm", "2b", 0, 0, 0], ["Cr", "2c", "1/3", "2/3", 0.25], ["Te", "2d", "2/3", "1/3", 0.25], ["O", "12i", 0.009, 0.3621, 0.6384]], "relaxed_in": "r²SCAN+U (U = 1 eV on Cr)", "starting_structure": "a calculated one from the Materials Project"}, "ground_state": {"method": "r²SCAN+U", "program": "our DFT code", "energy_above_hull_meV_per_atom": 0, "magnetic_order_without_4f_moments": "antiferromagnetic"}, "notes_on_the_results": {"notes": ["They are fitted to E = −Σ J e·e over pairs of unit vectors, so a positive J favours parallel spins. There are 3 couplings, out to 7.6 Å, which take in those of longer bonds. The fit misses the energies by 0.00 meV per spin, where those energies span 6.0 meV per spin. The 4f spins of Tm are left out, since those electrons are held in the core. So these results are for the other spins alone. In the real crystal the 4f spins couple to those, which can change the order, its temperature and its magnons, most where the other spins' own couplings are weak.", "All of one atom's couplings add up to: Cr +3.02 meV. In such a sum each counts as positive where it favours this order. In the model, parallel spins lie 5.7 meV per spin above this order, with the structure held.", "Cooled in UppASD, the model ends in a spiral or canted state, 0.66 meV per spin below this order. That gain is 30.3% of the cooled state's energy. In that state the Cr–Cr pairs at 5.10 Å that are parallel in this order have a mean cosine of −0.50, and the Cr–Cr pairs at 5.10 Å that are opposed in this order have a mean cosine of −0.50.", "In a classical Monte Carlo (UppASD) the cooled state orders at 4.4 K, against 17 K in mean field. Since that state isn't the collinear order that was calculated, neither of its temperatures is given as a value. In two directions or three the order has next to no stiffness against a slow twist, since its couplings are weak there, or cancel. The Monte Carlo's figure then rests on what little holds the order together, and on the shape of the sample that was simulated, so it isn't given as a value. Whether and where the real crystal orders would also depend on quantum fluctuations and on the anisotropy, which is left out.", "The remaining notes are on the crystal's structure and ground state.", "Learned potentials relaxed some other structures of this formula and put them higher, and DFT didn't calculate them, so one may still be lower."]}, "run_times": {"this_property": ["Our DFT code, r²SCAN+U single point, 8 runs (36 atoms, spin-polarised): from 12 s (48 k-points) to 23 s (24 k-points) on 16 vCPUs (AMD EPYC), summing to 2.2 min.", "Our DFT code, r²SCAN+U single point, 2 runs (18 atoms, 48 k-points, spin-polarised): 16 to 23 s each on 4 vCPUs (AMD EPYC).", "UppASD, classical Heisenberg Monte Carlo temperature scan with the model's ground state (4 spins and 36 couplings per cell, supercells of some thousands of spins): 74 s on 16 vCPUs (AMD EPYC).", "Together these used 57 vCPU-minutes."]}}